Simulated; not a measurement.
{"formula": "Sc4NiCu2Ga", "space_group": "R-3m", "property": "Bader charges", "method": {"name": "r²SCAN, with Bader's analysis of the density", "program": "our DFT code", "known_error": "In our tests on over 100 crystals, our DFT code's and VASP's mean charges of an element differed by 0.01 e in the median, and by about 0.3 e at most, in perchlorates, where our DFT code's match a calculation with all the electrons."}, "notes": ["A Bader charge is not an oxidation state: in a salt it's usually smaller, and in an alloy it also counts how the atoms share the space.", "Our own script averages the atoms' charges, and gives any maximum of the density on a bond between two like atoms of a non-metal or metalloid to those atoms.", "Electrons between the atoms, as in an electride, count as an atom's unless the density has a maximum there."], "structure": {"cell": {"a": 4.588, "c": 22.429}, "sites": [["Sc", "6c", 0, 0, 0.1199], ["Sc", "6c", 0, 0, 0.3708], ["Ni", "3a", 0, 0, 0], ["Cu", "6c", 0, 0, 0.2468], ["Ga", "3b", 0, 0, 0.5]], "relaxed_in": "r²SCAN", "starting_structure": "a calculated one from the Alexandria database"}, "values": {"mean_charges_e": {"Sc": 1.48, "Ni": -1.78, "Cu": -1.33, "Ga": -1.47}, "mean_basin_volumes_Å3": {"Sc": 11.5, "Ni": 23.1, "Cu": 21.3, "Ga": 24.6}}, "ground_state": {"method": "r²SCAN", "program": "our DFT code", "energy_above_hull_meV_per_atom": 5, "magnetic_order": "none"}, "run_times": {"this_property": ["Our DFT code, r²SCAN single point with Bader charges (8 atoms, 864 k-points): 35 s on 4 vCPUs (AMD EPYC)."]}}